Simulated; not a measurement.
{"formula": "K2SnCl4·H2O", "space_group": "Pnma", "property": "band gap", "method": {"name": "HSE06, without phonons or spin–orbit coupling, but for the values that name the coupling", "program": "dft", "known_error": "In our tests on crystals other than halides to which it gave 4 to 6 eV, HSE06 missed 14 measured band gaps by 0.4 eV on average, nearly always too narrow, and 28 edges of absorption by as much, either way."}, "notes": ["HSE06's band edges were sought on its k-mesh, at points where the ground state's bands lie at or near their edges, and where its own levels pointed to a narrower gap. So a place that symmetry doesn't fix is usually taken from those bands, and is only rough.", "The change that spin–orbit coupling makes to the gap is from HSE06 made self-consistent with it.", "If this is a halide perovskite, its gap with the coupling is far too narrow: in our tests by 0.5 eV with germanium, and in static cubic cells by 1.1 to 2.1 with tin and 1.5 with lead.", "Coordinates of k are in the reciprocal axes of the conventional cell."], "structure": {"cell": {"a": 11.996, "b": 9.142, "c": 8.309}, "sites": [["K", "8d", 0.1856, 0.0189, 0.1411], ["Sn", "4c", 0.012, 0.25, 0.4923], ["O", "4c", 0.0434, 0.25, 0.0568], ["H", "4c", 0.0482, 0.25, 0.9405], ["H", "4c", 0.4639, 0.25, 0.4201], ["Cl", "4c", 0.27, 0.25, 0.4088], ["Cl", "4c", 0.3068, 0.25, 0.9024], ["Cl", "8d", 0.0564, 0.0544, 0.7062]], "relaxed_in": "r²SCAN", "starting_structure": "a measured one from the Crystallography Open Database"}, "values": {"band_gap_eV": 4.7, "gap_type": "indirect", "valence_top_at": "near k = (0.06, 0.39, 0.04)", "conduction_bottom_at": "near k = (0, 0, 0.25)", "least_direct_gap_eV": 4.73, "least_direct_gap_at": "Γ", "band_gap_with_spin_orbit_eV": 4.64, "gap_type_with_spin_orbit": "indirect, but nearly direct", "least_direct_gap_with_spin_orbit_eV": 4.67}, "ground_state": {"method": "r²SCAN", "program": "dft", "energy_above_hull_meV_per_atom": 0, "band_gap_eV": 4.15, "band_gap_with_spin_orbit_eV": 4.09, "magnetic_order": "none"}, "run_times": {"this_property": ["HSE06 single point with band energies, 2 runs (40 atoms): 25 s (4 k-points, bands at 2 k-points) and 47 s (8 k-points, bands at 7 k-points) on 32 vCPUs (AMD EPYC).", "HSE06+SOC single point with band energies (40 atoms, 4 k-points, bands at 2 k-points): 2.4 min on 32 vCPUs (AMD EPYC).", "Together these used 1.9 vCPU-hours."]}}